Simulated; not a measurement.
{"formula": "Sr2Ag3Au2", "space_group": "C2/m", "property": "optical response and colour of a metal", "method": {"name": "r²SCAN", "program": "dft", "known_error": "In our tests on 21 metals, its reflectance near 633 nm missed the measured one by 4 percentage points in the median, but by 19 to 28 in copper, TiN and AuAl₂, and in an earlier test by 38 in VN."}, "notes": ["The spectrum is that of independent particles, without local fields or spin–orbit coupling. The free electrons' damping isn't calculated, but taken as 0.1 eV. The transitions between bands are smeared by 0.1 eV, and their lifetimes, which would smooth peaks and dips, are left out.", "A reflectance is a flat surface's at normal incidence, and the colour is that of its mirror reflection in daylight. They and ε are means over polarisations. The film is free-standing and has that mean ε, and the sunlight is AM1.5G. The sphere is far smaller than the wavelength, and a value for a range is a mean over photon energy.", "r²SCAN puts the filled d bands of Ag and Au too high, so any transitions from them begin too low, in a true metal by some tenths of an eV.", "The lowest plasmon is taken as the first energy at which ε₁ rises through zero with an ε₂ under 2, or under 5 if that zero is sharp. The strongest peak of energy loss can lie far higher."], "values": {"unscreened_plasma_energy_of_free_electrons_eV": 4.8, "least_unscreened_plasma_energy_over_polarisations_eV": 3.68, "polarisation_of_plasmon_and_onset": "in the direction in which the crystal conducts best", "lowest_plasmon_eV": 7.39, "interband_onset_eV": null, "reflectance_percent": {"450 nm": 56, "550 nm": 64, "633 nm": 66, "650 nm": 66}, "permittivity_at_633_nm": {"ε1": -10, "ε2": 13}, "interband_ε2": {"0.5 eV": 41, "0.75 eV": 36, "1 eV": 26, "1.25 eV": 22, "1.5 eV": 19, "2 eV": 12, "3 eV": 4.6, "5 eV": 4.2}, "plasmonic_quality_−ε1/ε2_at_633_nm": 0.77, "colour_CIELAB": {"L*": 84, "a*": -1, "b*": 6, "C*": 7}, "sunlight_absorbed_by_an_opaque_piece_percent": 35, "daylight_through_a_10_nm_film_percent": 38, "width_of_hyperbolic_range_eV": 0.0, "absorption_of_a_small_sphere_in_water_um2_per_um3": {"400 to 700 nm": 34, "700 to 1350 nm": 5.5}, "mean_interband_ε2_from_800_to_2500_nm": 28}, "structure": {"cell": {"a": 10.669, "b": 4.626, "c": 7.171, "beta": 109.7}, "sites": [["Sr", "4i", 0.3595, 0, 0.232], ["Ag", "2a", 0, 0, 0], ["Ag", "4i", 0.1092, 0, 0.4272], ["Au", "4i", 0.3482, 0, 0.7771]], "relaxed_in": "r²SCAN", "starting_structure": "a calculated one from the Alexandria database"}, "ground_state": {"method": "r²SCAN", "program": "dft", "energy_above_hull_meV_per_atom": 37, "magnetic_order": "none"}, "notes_on_the_results": {"notes": ["The free electrons' plasma energy is 4.80 eV (5.4 at 40° from c, 5.1 along b and 3.7 at 20° from a). The plasmon is given for light polarised in the direction in which the crystal conducts best. That polarisation's ε₁ first rises through zero at 4.07 eV, but with an ε₂ of 3.7 that is too damped to count as a plasmon. With such a loss a zero counts only if its width is under a fifth of its energy, and this one's width is 3.12 eV. The lowest zero that is sharp, or has little loss, is the plasmon at 7.39 eV.", "Up to 8 eV, the mean ε₂ of the transitions between bands has a local peak of 4.5 at 5.4 eV. For light polarised in the direction in which the crystal conducts best, the ε₂ of the transitions between bands is already over 1 at 0.3 eV, the lowest energy that is looked at, so no onset is given. A clear window, in which it stays under 1 just above the plasmon, is looked for only where the plasmon lies under 5 eV.", "At 633 nm, by axis, ε is −14 + 9.7i at 37° from c, −12 + 16i along b and −4.4 + 13i at 17° from a. Depending on the polarisation, the reflectance runs from 56 to 75%, a contrast of 19 points.", "Between 0.5 and 5 eV, a small sphere of it in water absorbs with its most prominent peak at 3.24 eV, where its cross-section for each volume is 78 μm² per μm³ and ε is −3.2 + 4.1i for the polarisation that absorbs most. The sphere's plasmon needs ε₁ near −3.5 and a small ε₂.", "From 3.54 eV to 5.70 eV, ε₁ is negative for one polarisation and positive for another, and that is the widest of several such stretches. But to count as hyperbolic it has to be larger in size than ε₂ in both, and no such range is 0.05 eV wide. Within that stretch it comes nearest at 5.39 eV, where ε is −0.91 + 3.5i at 41° from c and 1.8 + 6.6i at 22° from a."]}, "run_times": {"this_property": ["r²SCAN single point with independent-particle optics (7 atoms, 400 k-points, 200-point k-mesh for the optics, 116 bands, k·p interpolation between the k-points): 1.7 min on 4 vCPUs (AMD EPYC)."]}}